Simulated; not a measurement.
{"series": "on α-cristobalite SiO₂(101) with 4.9 single silanols per nm²: first Cu(dmap)₂ binds at O–H and loses dmap as Hdmap; and in this step HY replaces the grafted group's dmap with Y, releasing Hdmap", "what_changes": "the molecule HY", "about": "These values are gathered from the members' own records, and the series may have further members that aren't given here. A pair of members is compared in the methods that have both. The methods disagree on it if two put it in opposite orders, each by more than any stated margin, and it's otherwise too close to tell if one is within that margin. Signs are counted likewise. A percentage is null where the mean size is within the margin. Agreement between methods doesn't show that they're right.", "quantities": [{"quantity": "the barrier from the lowest earlier minimum on the surface to the saddle, in eV"}, {"quantity": "the largest rise on the whole way from the reactants to the products, any desorption included, in eV", "methods_and_checks": [{"for": ["HCOOH", "N₂H₄"], "about": "Plane-wave PAW DFT on slabs in the DFT code, with no zero-point terms. A learned potential proposed the structures, r²SCAN+rVV10 converged them, and any other method is a single point on those. This sort of step missed our check against measurements. Against 4 measured apparent activation energies, of silanes with silica's OH and of water with Al–CH₃, with zero-point terms added, r²SCAN+rVV10 was off by 0.27 eV on average (31% of their mean size), and too low in 2. On the same structures the error was 0.26 eV (30%) in HSE06-D3(BJ), 0.28 eV (33%) in rev-vdW-DF2, 0.48 eV (56%) in RPBE. Of 5 differences over 0.3 eV between those cases, r²SCAN+rVV10 had the right sign in 3, and was off by 0.45 eV (55%) on average. One reference was measured in supercritical CO₂, and one is our slope through two measured rates. No barrier of a metal precursor, or on a nitride, was checked. As a rough test of energies, one molecule's ligand exchanges in r²SCAN+rVV10 released this share of a whole cycle's measured heat, which includes the film's condensation: 72% for Al₂O₃. RPBE has no dispersion term, so can put a state that dispersion binds, as it does a large adsorbed molecule, far too high. The methods' agreement is therefore also counted without it."}, {"for": ["H₂", "H₂O"], "about": "Plane-wave PAW DFT on slabs in the DFT code, with no zero-point terms. A learned potential proposed the structures, r²SCAN+rVV10 converged them, and any other method is a single point on those. This sort of step missed our check against measurements. Against 4 measured apparent activation energies, of silanes with silica's OH and of water with Al–CH₃, with zero-point terms added, r²SCAN+rVV10 was off by 0.27 eV on average (31% of their mean size), and too low in 2. On the same structures the error was 0.26 eV (30%) in HSE06-D3(BJ), 0.28 eV (33%) in rev-vdW-DF2, 0.48 eV (56%) in RPBE. Of 5 differences over 0.3 eV between those cases, r²SCAN+rVV10 had the right sign in 3, and was off by 0.45 eV (55%) on average. One reference was measured in supercritical CO₂, and one is our slope through two measured rates. No barrier of a metal precursor, or on a nitride, was checked. As a rough test of energies, one molecule's ligand exchanges in r²SCAN+rVV10 released this share of a whole cycle's measured heat, which includes the film's condensation: 72% for Al₂O₃. RPBE has no dispersion term, so can put a state that dispersion binds, as it does a large adsorbed molecule, far too high. The methods' agreement is therefore also counted without it. A value “on a cluster” is a hybrid's on the slab, corrected to the named method on a cluster that is cut from it, and so isn't independent of that hybrid's."}], "members": [{"member": "HCOOH", "note": "Its value was withheld."}, {"member": "H₂", "r²SCAN+rVV10": 2.06, "HSE06-D3(BJ)": 1.91, "rev-vdW-DF2": 1.86, "RPBE": 1.14, "ωB97M-V": 1.96}, {"member": "H₂O", "r²SCAN+rVV10": 2.18, "HSE06-D3(BJ)": 2.09, "rev-vdW-DF2": 2.03, "RPBE": 0.96, "ωB97M-V on a cluster": 2.12}, {"member": "N₂H₄", "note": "Its own record lists a doubt.", "r²SCAN+rVV10": 1.93, "HSE06-D3(BJ)": 1.93, "rev-vdW-DF2": 1.48, "RPBE": 0.64, "ωB97M-V": 2.08}], "agreement": {"margin": 0.03, "all methods but RPBE and ωB97M-V on a cluster": {"on_each_member's_sign": {"agree": 3, "disagree": 0}, "on_each_pair's_order": {"agree": 2, "disagree": 1}}, "all methods": {"on_each_member's_sign": {"agree": 3, "disagree": 0}, "on_each_pair's_order": {"agree": 1, "disagree": 2}}, "HSE06-D3(BJ) against r²SCAN+rVV10": {"on_each_member's_sign": {"agree": 3, "disagree": 0}, "on_each_pair's_order": {"agree": 2, "disagree": 0, "too_close_to_tell": 1}, "mean_difference": -0.08, "mean_absolute_difference_as_percent_of_the_mean_size": 3.9, "mean_absolute_difference_in_changes_between_members_as_percent_of_their_mean_size": 60.0}, "rev-vdW-DF2 against r²SCAN+rVV10": {"on_each_member's_sign": {"agree": 3, "disagree": 0}, "on_each_pair's_order": {"agree": 3, "disagree": 0}, "mean_difference": -0.267, "mean_absolute_difference_as_percent_of_the_mean_size": 13.0, "mean_absolute_difference_in_changes_between_members_as_percent_of_their_mean_size": 120.0}, "ωB97M-V against r²SCAN+rVV10": {"on_each_member's_sign": {"agree": 2, "disagree": 0}, "on_each_pair's_order": {"agree": 0, "disagree": 1}, "mean_difference": 0.025, "mean_absolute_difference_as_percent_of_the_mean_size": 6.3, "mean_absolute_difference_in_changes_between_members_as_percent_of_their_mean_size": 192.3}, "RPBE against r²SCAN+rVV10": {"on_each_member's_sign": {"agree": 3, "disagree": 0}, "on_each_pair's_order": {"agree": 2, "disagree": 1}, "mean_difference": -1.14, "mean_absolute_difference_as_percent_of_the_mean_size": 55.6, "mean_absolute_difference_in_changes_between_members_as_percent_of_their_mean_size": 148.0}}}, {"quantity": "the saddle's energy from the gas, in eV"}, {"quantity": "the adsorption energy, in eV", "methods_and_checks": [{"for": ["HCOOH", "N₂H₄"], "about": "Plane-wave PAW DFT on slabs in the DFT code, with no zero-point terms. A learned potential proposed the structures, r²SCAN+rVV10 converged them, and any other method is a single point on those. This sort of step missed our check against measurements. Against 4 measured apparent activation energies, of silanes with silica's OH and of water with Al–CH₃, with zero-point terms added, r²SCAN+rVV10 was off by 0.27 eV on average (31% of their mean size), and too low in 2. On the same structures the error was 0.26 eV (30%) in HSE06-D3(BJ), 0.28 eV (33%) in rev-vdW-DF2, 0.48 eV (56%) in RPBE. Of 5 differences over 0.3 eV between those cases, r²SCAN+rVV10 had the right sign in 3, and was off by 0.45 eV (55%) on average. One reference was measured in supercritical CO₂, and one is our slope through two measured rates. No barrier of a metal precursor, or on a nitride, was checked. As a rough test of energies, one molecule's ligand exchanges in r²SCAN+rVV10 released this share of a whole cycle's measured heat, which includes the film's condensation: 72% for Al₂O₃. RPBE has no dispersion term, so can put a state that dispersion binds, as it does a large adsorbed molecule, far too high. The methods' agreement is therefore also counted without it."}, {"for": ["H₂", "H₂O"], "about": "Plane-wave PAW DFT on slabs in the DFT code, with no zero-point terms. A learned potential proposed the structures, r²SCAN+rVV10 converged them, and any other method is a single point on those. This sort of step missed our check against measurements. Against 4 measured apparent activation energies, of silanes with silica's OH and of water with Al–CH₃, with zero-point terms added, r²SCAN+rVV10 was off by 0.27 eV on average (31% of their mean size), and too low in 2. On the same structures the error was 0.26 eV (30%) in HSE06-D3(BJ), 0.28 eV (33%) in rev-vdW-DF2, 0.48 eV (56%) in RPBE. Of 5 differences over 0.3 eV between those cases, r²SCAN+rVV10 had the right sign in 3, and was off by 0.45 eV (55%) on average. One reference was measured in supercritical CO₂, and one is our slope through two measured rates. No barrier of a metal precursor, or on a nitride, was checked. As a rough test of energies, one molecule's ligand exchanges in r²SCAN+rVV10 released this share of a whole cycle's measured heat, which includes the film's condensation: 72% for Al₂O₃. RPBE has no dispersion term, so can put a state that dispersion binds, as it does a large adsorbed molecule, far too high. The methods' agreement is therefore also counted without it. A value “on a cluster” is a hybrid's on the slab, corrected to the named method on a cluster that is cut from it, and so isn't independent of that hybrid's."}], "members": [{"member": "HCOOH", "note": "Its own record lists a doubt.", "r²SCAN+rVV10": -0.91, "HSE06-D3(BJ)": -0.89, "rev-vdW-DF2": -0.83, "RPBE": -0.35, "ωB97M-V": -0.83}, {"member": "H₂", "r²SCAN+rVV10": -0.06, "CCSD(T) on a cluster": -0.06, "HSE06-D3(BJ)": -0.07, "rev-vdW-DF2": -0.05, "RPBE": 0.03, "ωB97M-V": -0.06}, {"member": "H₂O", "r²SCAN+rVV10": -0.74, "CCSD(T) on a cluster": -0.71, "HSE06-D3(BJ)": -0.72, "rev-vdW-DF2": -0.7, "RPBE": -0.38, "ωB97M-V on a cluster": -0.72}, {"member": "N₂H₄", "note": "Its own record lists a doubt.", "r²SCAN+rVV10": -0.95, "HSE06-D3(BJ)": -0.91, "rev-vdW-DF2": -0.89, "RPBE": -0.38, "ωB97M-V": -0.92}], "agreement": {"margin": 0.03, "all methods but RPBE and CCSD(T) on a cluster and ωB97M-V on a cluster": {"on_each_member's_sign": {"agree": 4, "disagree": 0}, "on_each_pair's_order": {"agree": 5, "disagree": 0, "too_close_to_tell": 1}}, "all methods": {"on_each_member's_sign": {"agree": 3, "disagree": 0, "too_close_to_tell": 1}, "on_each_pair's_order": {"agree": 3, "disagree": 0, "too_close_to_tell": 3}}, "HSE06-D3(BJ) against r²SCAN+rVV10": {"on_each_member's_sign": {"agree": 4, "disagree": 0}, "on_each_pair's_order": {"agree": 5, "disagree": 0, "too_close_to_tell": 1}, "mean_difference": 0.0175, "mean_absolute_difference_as_percent_of_the_mean_size": 3.4, "mean_absolute_difference_in_changes_between_members_as_percent_of_their_mean_size": 5.3}, "rev-vdW-DF2 against r²SCAN+rVV10": {"on_each_member's_sign": {"agree": 4, "disagree": 0}, "on_each_pair's_order": {"agree": 6, "disagree": 0}, "mean_difference": 0.0475, "mean_absolute_difference_as_percent_of_the_mean_size": 7.1, "mean_absolute_difference_in_changes_between_members_as_percent_of_their_mean_size": 8.1}, "ωB97M-V against r²SCAN+rVV10": {"on_each_member's_sign": {"agree": 3, "disagree": 0}, "on_each_pair's_order": {"agree": 3, "disagree": 0}, "mean_difference": 0.0367, "mean_absolute_difference_as_percent_of_the_mean_size": 5.7, "mean_absolute_difference_in_changes_between_members_as_percent_of_their_mean_size": 9.0}, "RPBE against r²SCAN+rVV10": {"on_each_member's_sign": {"agree": 3, "disagree": 0, "too_close_to_tell": 1}, "on_each_pair's_order": {"agree": 3, "disagree": 0, "too_close_to_tell": 3}, "mean_difference": 0.395, "mean_absolute_difference_as_percent_of_the_mean_size": 59.4, "mean_absolute_difference_in_changes_between_members_as_percent_of_their_mean_size": 57.7}, "CCSD(T) on a cluster against r²SCAN+rVV10": {"on_each_member's_sign": {"agree": 2, "disagree": 0}, "on_each_pair's_order": {"agree": 1, "disagree": 0}, "mean_difference": 0.015, "mean_absolute_difference_as_percent_of_the_mean_size": 3.8, "mean_absolute_difference_in_changes_between_members_as_percent_of_their_mean_size": 4.4}}}, {"quantity": "the reaction energy, in eV", "methods_and_checks": [{"for": ["HCOOH", "N₂H₄"], "about": "Plane-wave PAW DFT on slabs in the DFT code, with no zero-point terms. A learned potential proposed the structures, r²SCAN+rVV10 converged them, and any other method is a single point on those. This sort of step missed our check against measurements. Against 4 measured apparent activation energies, of silanes with silica's OH and of water with Al–CH₃, with zero-point terms added, r²SCAN+rVV10 was off by 0.27 eV on average (31% of their mean size), and too low in 2. On the same structures the error was 0.26 eV (30%) in HSE06-D3(BJ), 0.28 eV (33%) in rev-vdW-DF2, 0.48 eV (56%) in RPBE. Of 5 differences over 0.3 eV between those cases, r²SCAN+rVV10 had the right sign in 3, and was off by 0.45 eV (55%) on average. One reference was measured in supercritical CO₂, and one is our slope through two measured rates. No barrier of a metal precursor, or on a nitride, was checked. As a rough test of energies, one molecule's ligand exchanges in r²SCAN+rVV10 released this share of a whole cycle's measured heat, which includes the film's condensation: 72% for Al₂O₃. RPBE has no dispersion term, so can put a state that dispersion binds, as it does a large adsorbed molecule, far too high. The methods' agreement is therefore also counted without it."}, {"for": ["H₂", "H₂O"], "about": "Plane-wave PAW DFT on slabs in the DFT code, with no zero-point terms. A learned potential proposed the structures, r²SCAN+rVV10 converged them, and any other method is a single point on those. This sort of step missed our check against measurements. Against 4 measured apparent activation energies, of silanes with silica's OH and of water with Al–CH₃, with zero-point terms added, r²SCAN+rVV10 was off by 0.27 eV on average (31% of their mean size), and too low in 2. On the same structures the error was 0.26 eV (30%) in HSE06-D3(BJ), 0.28 eV (33%) in rev-vdW-DF2, 0.48 eV (56%) in RPBE. Of 5 differences over 0.3 eV between those cases, r²SCAN+rVV10 had the right sign in 3, and was off by 0.45 eV (55%) on average. One reference was measured in supercritical CO₂, and one is our slope through two measured rates. No barrier of a metal precursor, or on a nitride, was checked. As a rough test of energies, one molecule's ligand exchanges in r²SCAN+rVV10 released this share of a whole cycle's measured heat, which includes the film's condensation: 72% for Al₂O₃. RPBE has no dispersion term, so can put a state that dispersion binds, as it does a large adsorbed molecule, far too high. The methods' agreement is therefore also counted without it. A value “on a cluster” is a hybrid's on the slab, corrected to the named method on a cluster that is cut from it, and so isn't independent of that hybrid's."}], "members": [{"member": "HCOOH", "note": "Its own record lists a doubt.", "r²SCAN+rVV10": 0.86, "HSE06-D3(BJ)": 0.8, "rev-vdW-DF2": 0.8, "RPBE": 0.15, "ωB97M-V": 0.91}, {"member": "H₂", "r²SCAN+rVV10": 2.01, "HSE06-D3(BJ)": 1.84, "rev-vdW-DF2": 1.81, "RPBE": 0.85, "ωB97M-V": 1.9}, {"member": "H₂O", "r²SCAN+rVV10": 1.44, "HSE06-D3(BJ)": 1.37, "rev-vdW-DF2": 1.33, "RPBE": 0.58, "ωB97M-V on a cluster": 1.41}, {"member": "N₂H₄", "note": "Its own record lists a doubt.", "r²SCAN+rVV10": 0.74, "HSE06-D3(BJ)": 0.72, "rev-vdW-DF2": 0.34, "RPBE": -0.31, "ωB97M-V": 0.8}], "agreement": {"margin": 0.03, "all methods but RPBE and ωB97M-V on a cluster": {"on_each_member's_sign": {"agree": 4, "disagree": 0}, "on_each_pair's_order": {"agree": 6, "disagree": 0}}, "all methods": {"on_each_member's_sign": {"agree": 3, "disagree": 1}, "on_each_pair's_order": {"agree": 6, "disagree": 0}}, "HSE06-D3(BJ) against r²SCAN+rVV10": {"on_each_member's_sign": {"agree": 4, "disagree": 0}, "on_each_pair's_order": {"agree": 6, "disagree": 0}, "mean_difference": -0.08, "mean_absolute_difference_as_percent_of_the_mean_size": 6.3, "mean_absolute_difference_in_changes_between_members_as_percent_of_their_mean_size": 10.5}, "rev-vdW-DF2 against r²SCAN+rVV10": {"on_each_member's_sign": {"agree": 4, "disagree": 0}, "on_each_pair's_order": {"agree": 6, "disagree": 0}, "mean_difference": -0.192, "mean_absolute_difference_as_percent_of_the_mean_size": 15.2, "mean_absolute_difference_in_changes_between_members_as_percent_of_their_mean_size": 25.3}, "ωB97M-V against r²SCAN+rVV10": {"on_each_member's_sign": {"agree": 3, "disagree": 0}, "on_each_pair's_order": {"agree": 3, "disagree": 0}, "mean_difference": 0.0, "mean_absolute_difference_as_percent_of_the_mean_size": 6.1, "mean_absolute_difference_in_changes_between_members_as_percent_of_their_mean_size": 13.4}, "RPBE against r²SCAN+rVV10": {"on_each_member's_sign": {"agree": 3, "disagree": 1}, "on_each_pair's_order": {"agree": 6, "disagree": 0}, "mean_difference": -0.945, "mean_absolute_difference_as_percent_of_the_mean_size": 74.9, "mean_absolute_difference_in_changes_between_members_as_percent_of_their_mean_size": 35.1}}}]}